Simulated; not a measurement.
{"formula": "Fe5B3", "space_group": "I4/mcm", "property": "magnetic ground state among collinear orders", "method": {"name": "r²SCAN", "program": "dft", "known_error": "On metals of V to Ni other than oxides and halides in our tests, it told rightly whether a magnet has a net moment or is an antiferromagnet in 82 of 96, made strong magnets' net moments 14% too large on average, and gave moments to 13 of 22 that have no magnetic order. Its competing phases and elements may have used one too. Put on one zero, their energies agreed within 0.13 meV per atom in nine of ten, but about one magnetic run in fifty ended in another state."}, "notes": ["The moments are spins alone, and a site's is that within a sphere whose radius is about 0.4 of its atom's shortest bond.", "A label such as Fe1 counts that element's sites, in the structure's order.", "Moments that are too large can reverse the polarisation's sign, as they do in iron.", "r²SCAN puts the magnetic metals Cr, Fe and Co too low in energy beside many of their compounds, so one that has been made can seem unstable, most of all where that element is among its competing phases.", "In our tests r²SCAN made most magnetic metals' net moments too large, a few by over half. A weak moment can be several times too large, and even a large one may not be real."], "caution": "Some of these results are doubtful; see the notes after them.", "values": {"magnetic_order": "ferromagnetic", "kind_of_order_is_decided_in_this_method": true, "net_moment_μB_per_formula_unit": 11.56, "magnetisation_T": 1.88, "site_moments_μB": {"Fe1": 2.42, "Fe2": 2.4, "B1": -0.16, "B2": -0.11}, "spin_polarisation_at_fermi_level_percent": -21, "list_of_orders": [{"order": "parallel spins", "energy_meV_per_magnetic_atom": 0}, {"order": "spins opposed in all of the Fe2–Fe2 pairs at 2.38 Å, none of the Fe1–Fe2 pairs at 2.47 Å and all of the Fe2–Fe2 pairs at 2.75 Å", "energy_meV_per_magnetic_atom": 113}, {"order": "spins opposed in none of the Fe2–Fe2 pairs at 2.38 Å, half of the Fe1–Fe2 pairs at 2.47 Å and none of the Fe2–Fe2 pairs at 2.75 Å", "energy_meV_per_magnetic_atom": 135}]}, "structure": {"cell": {"a": 5.377, "c": 9.922}, "sites": [["Fe", "4c", 0, 0, 0], ["Fe", "16l", 0.1705, 0.6705, 0.1466], ["B", "4a", 0, 0, 0.25], ["B", "8h", 0.3819, 0.8819, 0]], "relaxed_in": "r²SCAN", "starting_structure": "a calculated one, made by putting other elements into a structure from the Materials Project or the Crystallography Open Database and relaxing it with the learned potential PET-OMat"}, "ground_state": {"method": "r²SCAN", "program": "dft", "energy_above_hull_meV_per_atom": 12}, "notes_on_the_results": {"notes": ["By their coarse meshes of k-points, the list's energies can be several meV off.", "The polarisation is averaged over about 0.1 eV, and is negative since it favours the minority spin.", "This is the lowest state found from 23 collinear starts. The list's distances and energies, per Fe, are from rougher runs with fewer k-points, on the structure relaxed from parallel spins. With the two compared states relaxed and with the full k-points, the best other state lies 103 meV per Fe higher. The list leaves out further states, from +201 up."]}}